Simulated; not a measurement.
{"formula": "Bi2Cu2ZrO4S2", "space_group": "I4/mmm", "property": "refractive index and optical absorption", "method": {"name": "r²SCAN by independent particles, moved to HSE06's gap, without excitons, local fields, phonons or spin–orbit coupling", "program": "dft", "known_error": "In our tests on 54 crystals with direct gaps over 1.2 eV, it missed the refractive index measured below the gap by 3% on average, while Abbe numbers were about a quarter too high, and absorption near the edge was often only half the measured."}, "notes": ["If p, d or f levels of Bi form a band edge, spin–orbit coupling mixes them, which can shrink the spread between polarisations.", "The onsets share the error of HSE06's gap. In our tests on 56 compounds of Tl, Pb or Bi, HSE06 without spin–orbit coupling missed the measured gap by 0.5 eV on average, and was usually too wide.", "The remaining notes are on the crystal's structure and ground state.", "r²SCAN binds monovalent Cu in oxides too weakly against divalent Cu and the metal, by about 0.1 eV for each Cu atom in our test against measurement. So it makes Cu₂O unstable against CuO and Cu, though the real one is stable.", "The ground state's two gaps alone don't show whether spin–orbit coupling has inverted the bands.", "r²SCAN puts Cu's and Ag's filled d levels too high, so such a compound's gap is typically 0.8 to 1.5 eV too narrow, and can close.", "With spin–orbit coupling a gap in r²SCAN is usually too narrow, unless the bands are inverted, so it needn't be nearer the real one than the gap without."], "caution": "Some of these results are doubtful; see the notes after them.", "structure": {"cell": {"a": 3.74, "c": 22.87}, "sites": [["Bi", "4e", 0, 0, 0.3878], ["Cu", "4d", 0, 0.5, 0.25], ["Zr", "2a", 0, 0, 0], ["O", "8g", 0, 0.5, 0.0546], ["S", "4e", 0, 0, 0.1852]], "relaxed_in": "r²SCAN", "starting_structure": "a calculated one from the Alexandria database"}, "values": {"refractive_index_at_long_wavelengths": 2.95, "electronic_permittivity": 8.7, "refractive_index_at_589_nm": 3.34, "refractive_index_at_589_nm_by_polarisation": {"across c": 3.34, "along c": 3.36}, "birefringence_at_long_wavelengths": 0.025, "birefringence_at_589_nm": 0.017, "abbe_number": null, "onset_of_direct_absorption_at_1_per_μm_eV": 1.69, "onset_above_band_gap_eV": 0.38, "onset_of_direct_absorption_at_10_per_μm_eV": 2.5, "direct_absorption_at_589_nm_per_μm": 2.3, "efficiency_of_an_ideal_solar_cell_0.5_μm_thick_by_direct_absorption_percent": 19.7}, "ground_state": {"method": "r²SCAN", "program": "dft", "energy_above_hull_meV_per_atom": 40, "magnetic_order": "none"}, "notes_on_the_results": {"notes": ["Every transition is moved up by 0.70 eV, which makes the least direct gap 1.66 eV, as in HSE06. The band gap in HSE06 is 1.31 eV, and without phonons nothing is absorbed between the two.", "The transition across r²SCAN's least direct gap, at Γ, is allowed: its Kane energy 2|p|²/m is 1.11 eV, as a mean over polarisations (1.7 across c and 0.00 along c). That is summed over the 2 transitions within about 0.03 eV of the lowest.", "Some polarisation reaches 1 per μm at 1.67 eV, and at 2.05 eV all of them do, a spread of 0.38 eV. By axis, it is first reached at 1.67 eV across c and 2.05 eV along c.", "Up to 9 eV, the mean ε₂, smoothed by 0.1 eV, has peaks of 9.9 at 4.5 eV and 12 at 7.0 eV.", "Light of 589 nm lies above the direct gap, so the index there is the real part of a complex one, which we haven't tested and which can change fast with the wavelength. The mean index rises by 0.7594 from 656 to 486 nm, for an Abbe number of 3.1, which doesn't count, since the crystal absorbs at or near those wavelengths.", "Sunlight (AM1.5G) offers 35.5 mA/cm² above the band gap of 1.31 eV, of which a film 500 nm thick on a mirror, with no reflection at its front, absorbs 21.3 by direct transitions. With only the radiative loss of a perfect absorber with that gap, a film's efficiency would be 19.7%. With so indirect a gap a real film also absorbs with a phonon's help, as silicon does, and could be far more efficient.", "Spin–orbit coupling, which is left out, narrows the least direct gap by 0.38 eV, and may move the onsets by as much. The absorption at 589 nm could then be much stronger. A solar cell's efficiency could be far from this one."]}, "run_times": {"this_property": ["HSE06 single point with band energies (11 atoms, 147 k-points, bands at 3 k-points): 30 s on 16 vCPUs (AMD EPYC).", "r²SCAN single point with independent-particle optics, 2 runs (11 atoms, 200 k-points): 15 s (1 k-point for the optics, 20 empty bands) and 2.4 min (40 empty bands, k·p interpolation between the k-points) on 4 vCPUs (AMD EPYC).", "Together these used 18 vCPU-minutes."]}}